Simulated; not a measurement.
{"formula": "Mg2Pd2Sn", "space_group": "Immm", "property": "electric field gradients and quadrupole couplings", "method": {"name": "r²SCAN", "program": "our DFT code", "known_error": "In our tests on 74 crystals, 83 quadrupole couplings of various elements lay typically 10% from the measured ones, and within 25% four times in five, though small ones can be far off."}, "notes": ["The gradients are for atoms at rest. Vzz is the tensor's principal value of largest size. A coupling is the size of eQVzz/h, for the isotope's tabulated quadrupole moment Q (Stone, IAEA, INDC(NDS)-0833, 2021).", "Spin–orbit coupling is left out, which can move the gradients at and beside Sn. In our tests it moved some heavy elements' by next to nothing, and Bi's in Bi₂Se₃ by over half.", "The gradient at Pd is what is left of large parts that cancel. In our repeats of gradients over 0.3 × 10²¹ V/m² that passed our other checks, our DFT code's and VASP's sizes differed by over a quarter at 3 of 36 sites of Pd and 12 of 55 of Pt."], "caution": "Some of these results are doubtful; see the notes after them.", "values": {"sites": {"Mg": {"Vzz_1e21_V_per_m2": 0.88, "asymmetry": 0.95, "Vzz_axis": "along b", "isotope": "25Mg", "quadrupole_coupling_size_MHz": 4.22, "highest_NQR_line_MHz": 1.12}, "Pd": {"Vzz_1e21_V_per_m2": -7.89, "asymmetry": 0.98, "isotope": "105Pd", "quadrupole_coupling_size_MHz": 126, "highest_NQR_line_MHz": 33.4}, "Sn": {"Vzz_1e21_V_per_m2": 22.6, "asymmetry": 0.75}}}, "structure": {"cell": {"a": 4.381, "b": 5.612, "c": 7.603}, "sites": [["Mg", "4i", 0, 0, 0.3078], ["Pd", "4g", 0, 0.2629, 0], ["Sn", "2b", 0, 0.5, 0.5]], "relaxed_in": "r²SCAN", "starting_structure": "a guess, made by putting other elements into a known structure and scaling its cell"}, "ground_state": {"method": "r²SCAN", "program": "our DFT code", "energy_above_hull_meV_per_atom": 90, "magnetic_order": "none"}, "notes_on_the_results": {"notes": ["At Pd and Sn, a coarser mesh of k-points may change the gradient by up to a quarter, or by 0.04 × 10²¹ V/m² where it is small.", "Where the asymmetry is near 1, Vzz's sign and axis say little.", "The remaining notes are on the crystal's structure and ground state.", "Another structure of this formula, one from Alexandria in space group P4/mbm, lies 26 meV per atom below the crystal."]}, "run_times": {"this_property": ["Our DFT code, r²SCAN single point with electric field gradients (5 atoms, 4,608 k-points): 14 s on 16 vCPUs (AMD EPYC).", "Our DFT code, r²SCAN single point with electric field gradients (5 atoms, 2,025 k-points): 55 s on 4 vCPUs (Intel Xeon).", "Together these used 7.4 vCPU-minutes."]}}